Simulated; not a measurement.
{"formula": "Cd2SnGeP4", "space_group": "I-4", "property": "Raman spectrum", "method": {"name": "harmonic modes at Γ, from force constants, Born charges and Raman tensors by perturbation theory in r²SCAN, with Placzek's formula for a powder's areas at 532 nm and 300 K, off resonance", "program": "The DFT code, with our own scripts for the modes, their symmetries and their areas", "known_error": "In our tests on 40 insulators, half of 110 measured Raman lines were met within 1.4%, and nine in ten within 7%; the line of largest area was the one that is measured strongest in 8 of 10 crystals (whose spectra we took from memory), and no efficiency was set against a measured one."}, "notes": ["Strongest means of largest area. Widths aren't calculated, and a narrow line may stand taller.", "Only a few kinds of bond are examined in naming a mode's motion, so it may also stretch others.", "The values leave out spin–orbit coupling."], "caution": "Some of these results are doubtful; see the notes after them.", "structure": {"cell": {"a": 5.845, "c": 11.227}, "sites": [["Cd", "2a", 0, 0, 0], ["Cd", "2c", 0, 0.5, 0.25], ["Sn", "2b", 0, 0, 0.5], ["Ge", "2d", 0, 0.5, 0.75], ["P", "8g", 0.2293, 0.2649, 0.6309]], "relaxed_in": "r²SCAN", "starting_structure": "a calculated one from the Open Quantum Materials Database"}, "values": {"lines_allowed_by_symmetry": 15, "strongest_line_cm-1": 302, "strongest_line_percent_of_area": 52, "strongest_line_efficiency_1e-9_per_cm_per_sr": 4700, "total_efficiency_1e-9_per_cm_per_sr": 9100, "lines": [{"frequency_cm-1": 62, "symmetry": "E", "area_percent_of_strongest": 12, "kinetic_energy_and_motion": "Cd 76%"}, {"frequency_cm-1": 79, "symmetry": "B", "area_percent_of_strongest": 4, "kinetic_energy_and_motion": "Cd 59%, Sn 32%"}, {"frequency_cm-1": 83, "symmetry": "B", "area_percent_of_strongest": 11, "kinetic_energy_and_motion": "Cd 69%, Ge 20%"}, {"frequency_cm-1": 105, "symmetry": "E", "area_percent_of_strongest": 17, "kinetic_energy_and_motion": "Sn 38%, Cd 32%, Ge 17%"}, {"frequency_cm-1": 163, "symmetry": "E", "area_percent_of_strongest": "<1", "kinetic_energy_and_motion": "Ge 38%, Cd 35%, Sn 17%"}, {"frequency_cm-1": 197, "symmetry": "B", "area_percent_of_strongest": 2, "kinetic_energy_and_motion": "Ge 44%, Sn 31%, Cd 18%"}, {"frequency_cm-1": 278, "symmetry": "E", "area_percent_of_strongest": 6, "kinetic_energy_and_motion": "P 86%"}, {"frequency_cm-1": 279, "symmetry": "B", "area_percent_of_strongest": 3, "kinetic_energy_and_motion": "P 82%"}, {"frequency_cm-1": 288, "symmetry": "A", "area_percent_of_strongest": "<1", "kinetic_energy_and_motion": "P 100%"}, {"frequency_cm-1": 302, "symmetry": "A", "area_percent_of_strongest": 100, "kinetic_energy_and_motion": "P 100%"}, {"frequency_cm-1": 320, "symmetry": "E", "area_percent_of_strongest": 7, "kinetic_energy_and_motion": "P 78%"}, {"frequency_cm-1": 338, "symmetry": "A", "area_percent_of_strongest": "<1", "kinetic_energy_and_motion": "P 100%; stretches Ge–P"}, {"frequency_cm-1": 349, "symmetry": "B", "area_percent_of_strongest": 6, "kinetic_energy_and_motion": "P 90%"}, {"frequency_cm-1": 356, "symmetry": "E", "area_percent_of_strongest": 15, "kinetic_energy_and_motion": "P 78%, Ge 20%; stretches Ge–P"}, {"frequency_cm-1": 366, "symmetry": "B", "area_percent_of_strongest": 8, "kinetic_energy_and_motion": "P 82%, Ge 15%; stretches Ge–P"}], "optical_modes_by_where_symmetry_allows_them": {"Raman": "3A", "Raman and infrared": "6B + 6E"}, "mean_electronic_permittivity": 10.78}, "ground_state": {"method": "r²SCAN", "program": "dft", "energy_above_hull_meV_per_atom": 4, "magnetic_order": "none"}, "notes_on_the_results": {"notes": ["In the vibration at 302 cm⁻¹, with the largest move of an atom taken as 0.1 Å, the first-order changes of length include +0.04 Å for Ge–P (2.34 Å long), +0.07 Å for Sn–P (2.52 Å long) and −0.06 to −0.05 Å for Cd–P (2.56 to 2.59 Å long, and changing most at 2.56).", "For the three strongest lines, the sites with at least 15% of the kinetic energy are: P (100%) in the A line at 302 cm⁻¹; Sn (38%), Cd1 (25%) and Ge (17%) in the E line at 105 cm⁻¹; P (78%) and Ge (20%) in the E line at 356 cm⁻¹. An element's sites are numbered in the structure's order.", "With a least direct gap of only 1.01 eV in r²SCAN, the Raman strengths are rough, and in our test a gap of 1.2 eV gave ZnO the wrong strongest line. They grow fast as a gap narrows, so any error in the gap shows in them, and a laser of 2.33 eV that is near the real gap, or above it, gives other strengths, by resonance.", "Polar modes are given at their transverse frequencies, with only the Raman area that is scattered within about 15 cm⁻¹ of those. Their longitudinal and oblique waves scatter at other frequencies, up to 377 cm⁻¹, and are left out of the lines, the total and the shares.", "A separate calculation of its harmonic spectrum, by frozen waves, found no imaginary mode at its own wavevectors.", "The remaining notes are on the crystal's structure and ground state.", "At its size, the gap in r²SCAN is typically 20 to 40% too narrow, by our tests, and can be under half the real one."]}, "run_times": {"this_property": ["r²SCAN DFPT Γ-point phonons, permittivity and Born charges with their ground state (8 atoms, 128 k-points, further k-points of its own for the field's response): 97 s on 16 vCPUs (AMD EPYC).", "r²SCAN DFPT Raman tensors and χ⁽²⁾ with their ground state (8 atoms, 4×4×4 k-mesh, 9×9×9 k-mesh for the density and further k-points of its own for the field's response): 18 min on 16 vCPUs (AMD EPYC).", "Together these used 5.1 vCPU-hours."]}}